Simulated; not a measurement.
{"formula": "LaAlSi2", "space_group": "P-3m1", "property": "electron–phonon coupling and superconductivity", "method": {"name": "Harmonic phonons and their coupling to the electrons by linear response in r²SCAN, without spin–orbit coupling, and then the isotropic Eliashberg equations, with an assumed μ* of 0.13, the conventional value (arXiv:cond-mat/9604124), which we take at the phonons' root mean square energy", "program": "dft", "known_error": "In our tests on 39 superconductors it gave 0.3 to 5.5 times the measured transition temperature, and typically 1.3 times, on 20 its λ was typically 1.5 times the value inferred from experiment, and a few metals that hardly superconduct, or don't, got transitions of up to 12 K."}, "notes": ["The mesh of phonons stands for a supercell 12 Å wide. The electrons' smearing of 0.4 eV, with which the phonons were calculated, can hide a weak charge-density wave. For the sums over the Fermi surface, the phonons and their coupling were interpolated onto a much denser mesh.", "A transition temperature of zero means that none was found down to 0.1 K.", "Our own script gets the gap at 0 K, which is Δ and not 2Δ, from the isotropic transition by Mitrović's fit, the coherence length from that gap, and the penetration depth from λ and the plasma energy, as means over directions for a crystal without defects."], "caution": "Some of these results are doubtful; see the notes after them.", "structure": {"cell": {"a": 4.173, "c": 11.535}, "sites": [["La", "2c", 0, 0, 0.1833], ["Al", "2d", "1/3", "2/3", 0.4196], ["Si", "2d", "1/3", "2/3", 0.0052], ["Si", "2d", "1/3", "2/3", 0.641]], "relaxed_in": "r²SCAN", "starting_structure": "a measured one from the Crystallography Open Database"}, "values": {"electron_phonon_coupling_lambda": 0.39, "lambda_by_the_element_that_moves": {"La": 0.11, "Al": 0.05, "Si": 0.23}, "three_lowest_branches_share_of_lambda_percent": 19, "most_strongly_coupled_share_of_the_zone_that_gives_half_of_lambda_percent": 42, "superconducting_temperature_K": 0.28, "superconducting_temperature_at_other_mu_star_K": {"0.10": 0.73, "0.16": 0}, "superconducting_temperature_anisotropic_K": 0.48, "superconducting_temperature_by_mcmillans_formula_K": 0.35, "superconducting_temperature_by_allen_and_dynes_formula_K": 0.36, "superconducting_gap_meV": 0.043, "london_penetration_depth_nm": 61, "coherence_length_nm": 2300, "sommerfeld_coefficient_with_phonon_enhancement_mJ_per_K2_per_mol_of_formula_units": 3.7, "states_of_both_spins_at_fermi_level_per_eV_per_atom": 0.28, "plasma_energy_eV": 3.8, "root_mean_square_fermi_speed_1e6_m_per_s": 0.65, "coupling_weighted_logarithmic_mean_phonon_energy_meV": 22, "coupling_weighted_root_mean_square_phonon_energy_meV": 29, "lambda_times_mean_square_phonon_energy_meV2": 320, "phonon_energy_below_which_half_of_lambda_lies_meV": 24, "highest_phonon_energy_meV": 47}, "ground_state": {"method": "r²SCAN", "program": "dft", "energy_above_hull_meV_per_atom": 0, "magnetic_order": "none"}, "notes_on_the_results": {"notes": ["The anisotropic transition temperature is from equations that let the gap vary over the Fermi surface, and follow the density of states away from the Fermi level. At a quarter of that temperature, the middle 90% of the states at the Fermi level have gaps of 0.028 to 0.100 meV, a spread of 117% of their mean. With a transition under 1 K, that spread is unsure, and isn't among the values.", "With an eighth of the points on the mesh for the Fermi surface, λ comes out 1% lower, and the transition within 0.1 K. The full mesh's density of states is within 3% of the converged one. The phonons' own mesh wasn't refined. The phonons were calculated directly at none of the wavevectors that would double the primitive cell, so an instability there could be missed."]}, "run_times": {"this_property": ["r²SCAN single point, 2 runs (8 atoms): 6 s (72 k-points) and 11 s (576 k-points) on 4 vCPUs (AMD EPYC).", "r²SCAN relaxation (8 atoms, 243 k-points, 2 steps): 6 s on 16 vCPUs (AMD EPYC).", "r²SCAN DFPT electron–phonon coupling with its ground state, Boltzmann resistivity and Eliashberg equations (8 atoms, 243 k-points, 9-point q-mesh, 4,608-point fine k- and q-mesh): 39 min on 16 vCPUs (AMD EPYC).", "Together these used 10 vCPU-hours."]}}